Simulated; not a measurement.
{"formula": "Na2PaUS6", "space_group": "P2_1/c", "property": "magnetic ground state among collinear orders", "method": {"name": "r²SCAN", "program": "dft", "known_error": "On compounds of Ce, Yb and the actinides in our tests, it told rightly whether a magnet has a net moment or is an antiferromagnet in 29 of 41, and gave moments to 30 of 43 that have no magnetic order. Its competing phases and elements may have used any of our builds. Put on one zero, their energies agreed within 0.13 meV per atom in nine of ten, but about one magnetic run in fifty ended in another state."}, "notes": ["The moments are spins alone, and a site's is that within a sphere whose radius is about 0.4 of its atom's shortest bond.", "A label such as S1 counts that element's sites, in the structure's order.", "The values with spin–orbit coupling rest on a further run, with no atom moved and the spins started along c. All the others leave it out. A small change in an actinide's spin doesn't show that the coupling matters little.", "Few compounds of Pa have been made, so a missing competing phase is likelier than usual.", "A partly filled 5f shell has several states in r²SCAN, and a calculation can end in one that is up to 0.1 eV per atom above the lowest, with another gap and another ranking of the magnetic orders.", "The moments on uranium are the spins alone, without the orbital moment, which opposes the spin and is usually as large or larger. The real moments on uranium, and their order, may be quite different, or they may vanish.", "r²SCAN puts the filled 5f levels of uranium too high and the empty ones too low, so the real gap may be much wider than r²SCAN's.", "With spin–orbit coupling a gap in r²SCAN is usually too narrow, so it needn't be nearer the real one than the gap without."], "caution": "Some of these results are doubtful; see the notes after them.", "values": {"magnetic_order": "antiferromagnetic", "kind_of_order_is_decided_in_this_method": true, "net_moment_μB_per_formula_unit": 0.0, "site_moments_μB": {"U": [1.19, -1.19], "S1": [0.04, -0.04], "S2": [0.04, -0.04], "S3": [0.04, -0.04]}, "with_spin_orbit": {"sizes_of_spin_moments_μB": {"U": 1.08}}, "without_it_on_the_same_k_points": {"sizes_of_spin_moments_μB": {"U": 1.19}}, "list_of_orders": [{"order": "the ground state's order (spins opposed in all of the U–U pairs at 6.79 Å, half at 7.03 Å and none at 7.24 Å)", "energy_meV_per_magnetic_atom": -0.8}, {"order": "spins opposed in none of the U–U pairs at 6.79 Å, half at 7.03 Å and all at 7.24 Å", "energy_meV_per_magnetic_atom": -0.6}, {"order": "spins opposed in none of the U–U pairs at 6.79 Å, half at 7.03 Å and none at 7.24 Å", "energy_meV_per_magnetic_atom": -0.4}, {"order": "spins opposed in none of the U–U pairs at 6.79 Å, all at 7.03 Å and none at 7.24 Å", "energy_meV_per_magnetic_atom": -0.3}, {"order": "parallel spins", "energy_meV_per_magnetic_atom": 0}]}, "structure": {"cell": {"a": 6.788, "b": 7.24, "c": 12.044, "beta": 124.16}, "sites": [["Na", "4e", 0.2756, 0.0788, 0.7506], ["Pa", "2a", 0, 0, 0], ["U", "2d", 0.5, 0, 0.5], ["S", "4e", 0.1333, 0.0376, 0.2512], ["S", "4e", 0.2507, 0.6924, 0.0626], ["S", "4e", 0.3766, 0.1942, 0.0623]], "relaxed_in": "r²SCAN", "starting_structure": "a calculated one from the Alexandria database"}, "ground_state": {"method": "r²SCAN", "program": "dft", "energy_above_hull_meV_per_atom": 52}, "notes_on_the_results": {"notes": ["By their coarse meshes of k-points, the list's energies can be several meV off.", "The lowest orders that were compared lie within 1 meV per magnetic atom of each other, so in this method the crystal would order only below about 10 K, if at all, unless other pairs of spins couple more strongly.", "Spins are opposed in all of the U–U pairs at 6.79 Å and in half at 7.03 Å. The spins form alternating (1 0 −2) layers, 5.6 Å apart. With its spins parallel, the net moment is 1.00 μB per formula unit, which counts the spin outside the spheres too.", "This is the lowest state found from nine collinear starts. The list's distances and energies, per U, are from rougher runs with fewer k-points, on the structure relaxed from parallel spins. With the full k-points, and relaxed only where that promised a gain, this state lies 0.8 meV per U below parallel spins. Relaxing this order promised next to no gain, so its structure is the one to which the parallel start relaxed. The list leaves out further states, from −0.2 up.", "The ground state's band edges weren't searched for again with spin–orbit coupling, so its gap with that may be too wide."]}}